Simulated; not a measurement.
{"formula": "Ba2MgThS5", "space_group": "Cmc2_1", "property": "electric field gradients and quadrupole couplings", "method": {"name": "r²SCAN+rVV10", "program": "dft", "known_error": "In our tests on 74 crystals, 83 quadrupole couplings of various elements lay typically 10% from the measured ones, and within 25% four times in five, though small ones can be far off."}, "notes": ["The gradients are for atoms at rest. Vzz is the tensor's principal value of largest size. A coupling is the size of eQVzz/h, for the isotope's tabulated quadrupole moment Q (Stone, IAEA, INDC(NDS)-0833, 2021). A site's number counts its element's sites in the structure's order.", "Spin–orbit coupling is left out, which can move the gradients at and beside Th. In our tests it moved some heavy elements' by next to nothing, and Bi's in Bi₂Se₃ by over half.", "We haven't compared a gradient at Th with measurement, so the known error doesn't cover it.", "The remaining notes are on the crystal's structure and ground state.", "The gap in r²SCAN+rVV10 is typically 20 to 30% too narrow, by our tests."], "caution": "Some of these results are doubtful; see the notes after them.", "values": {"sites": {"Ba1": {"Vzz_1e21_V_per_m2": -8.05, "asymmetry": 0.78, "isotope": "137Ba", "quadrupole_coupling_size_MHz": 46.0, "highest_NQR_line_MHz": 25.2}, "Ba2": {"Vzz_1e21_V_per_m2": 6.83, "asymmetry": 0.54, "isotope": "137Ba", "quadrupole_coupling_size_MHz": 39.0, "highest_NQR_line_MHz": 20.4}, "Mg": {"Vzz_1e21_V_per_m2": 1.8, "asymmetry": 0.28, "Vzz_axis": "towards a neighbouring S", "isotope": "25Mg", "quadrupole_coupling_size_MHz": 8.66, "highest_NQR_line_MHz": 2.56}, "Th": {"Vzz_1e21_V_per_m2": 16.3, "asymmetry": 0.68, "isotope": "229Th", "quadrupole_coupling_size_MHz": 1227, "highest_NQR_line_MHz": 342}, "S1": {"Vzz_1e21_V_per_m2": -1.74, "asymmetry": 0.77, "isotope": "33S", "quadrupole_coupling_size_MHz": 2.92, "highest_NQR_line_MHz": 1.6}, "S2": {"Vzz_1e21_V_per_m2": -1.21, "asymmetry": 0.94, "isotope": "33S", "quadrupole_coupling_size_MHz": 2.03, "highest_NQR_line_MHz": 1.16}, "S3": {"Vzz_1e21_V_per_m2": -0.57, "asymmetry": 0.42, "isotope": "33S", "quadrupole_coupling_size_MHz": 0.964, "highest_NQR_line_MHz": 0.496}, "S4": {"Vzz_1e21_V_per_m2": -1.02, "asymmetry": 0.91, "isotope": "33S", "quadrupole_coupling_size_MHz": 1.71, "highest_NQR_line_MHz": 0.967}, "S5": {"Vzz_1e21_V_per_m2": 2.38, "asymmetry": 0.16, "isotope": "33S", "quadrupole_coupling_size_MHz": 3.99, "highest_NQR_line_MHz": 2.0}}}, "structure": {"cell": {"a": 4.231, "b": 17.668, "c": 12.917}, "sites": [["Ba", "4a", 0, 0.1074, 0], ["Ba", "4a", 0, 0.1259, 0.3911], ["Mg", "4a", 0, 0.4876, 0.2256], ["Th", "4a", 0, 0.2098, 0.6855], ["S", "4a", 0, 0.0539, 0.6471], ["S", "4a", 0, 0.2857, 0.0435], ["S", "4a", 0, 0.3048, 0.325], ["S", "4a", 0, 0.3668, 0.691], ["S", "4a", 0, 0.4986, 0.9105]], "relaxed_in": "r²SCAN+rVV10", "starting_structure": "a calculated one from the Alexandria database"}, "ground_state": {"method": "r²SCAN+rVV10", "program": "dft", "energy_above_hull_meV_per_atom": 43, "magnetic_order": "none"}, "notes_on_the_results": {"notes": ["Where the asymmetry is near 1, Vzz's sign and axis say little.", "The remaining notes are on the crystal's structure and ground state.", "The crystal's relaxation moved far from the starting structure."]}, "run_times": {"this_property": ["r²SCAN+rVV10 single point with electric field gradients (18 atoms, 96 k-points): 24 s on 16 vCPUs (Intel Xeon)."]}}